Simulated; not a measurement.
{"series": "Selective deposition: SiH₂(NEt₂)₂ [bis(diethylamino)silane], after BuSH [butanethiol], on two surfaces. The first is each member in turn, and the second is amorphous SiO₂ with 4.1 OH per nm²", "what_changes": "the first surface", "about": "These values are gathered from the members' own records, and the series may have further members that aren't given here. A pair of members is compared in the methods that have both. The methods disagree on it if two put it in opposite orders, each by more than any stated margin, and it's otherwise too close to tell if one is within that margin. Signs are counted likewise. A percentage is null where the mean size is within the margin. Agreement between methods doesn't show that they're right.", "quantities": [{"quantity": "the inhibitor's binding energy on the first clean surface less that on the second, in eV, which is negative where the first binds it more strongly", "methods_and_checks": ["Plane-wave PAW DFT, on periodic slabs. Learned potentials quenched any glass and proposed the poses and paths, and r²SCAN+rVV10 refined the lowest, so it gives the structures, bond lengths and charges. The other functionals' energies are single points on those structures, with hybrids only where the slab has a gap. A lower pose or path may exist, and only a few sorts of first reaction were searched. This method's transition states missed our check against measurements: r²SCAN+rVV10 put 18 of 19, mostly of small molecules on silicon and metals, lower against the gas than experiments do, and was off by 0.38 eV on average (76% of their mean size, or 3.7 decades in a rate at 250 °C), and rev-vdW-DF2 by 0.30 eV (59%). A second check judged r²SCAN+rVV10's mean errors by pass marks that we fixed beforehand. Its measurements are mostly of small molecules, and its desorptions mostly of weakly bound ones, near 200 K. The 55 free-energy barriers to desorption from metals were 22% off, mostly too high, which passes, but is no better than guessing one value for all (rev-vdW-DF2 was 30% off, mostly too low, and misses). Without Au and Ag r²SCAN+rVV10's error is 32%, which would miss. The 31 on bare oxides and graphite were 18% off, which passes (rev-vdW-DF2 was 29% off, and misses). The 20 prefactors of desorption were 1.5 decades off, mostly too high, which only just passes, but is no better than guessing one value for all. The 16 free-energy barriers to a first reaction on metals were 26% off, mostly too low, which misses (rev-vdW-DF2 was 26% off, mostly too low, and misses). The 14 free-energy barriers to a layer's decomposition on metals were 51% off, mostly too high, which misses, and is no better than guessing one value for all (rev-vdW-DF2 was 50% off, and misses). The worst was four times too high, in a perfect layer that left its fragments no free site, and 3 more layers gave no value. The 10 chances that a precursor reacts at a collision were 4.2 decades off, too high in 8, which misses, and is no better than guessing one value for all (rev-vdW-DF2 was 4.0 decades off, too high in 8, and misses). About half of those references are our estimates from the dose that saturates a face, whereas the calculation is for its best site. The 12 chances that H₂ or CH₄ reacts at a collision with a metal were 1.6 decades off, too high in 12, which passes (rev-vdW-DF2 was 1.0 decades off, too high in 10, and passes). The 43 full layers' densities were 27% off, which misses. On metals the outcome was right for 42 of 43 molecules that react on heating, and 18 of 27 that leave whole, which misses. Another 5 of its slowest cases hadn't ended. No rate was checked for a precursor of Mo, Ru or Hf, on a native oxide, or for any precursor on a layer. These are calculated steps on ideal slabs, and no forecast of whether or where a film grows, even where the methods agree. A rule that we built on such steps called 22 of 50 published cases of selective deposition rightly (44%), where always saying “no selectivity” gets 25."], "members": [{"member": "bare Cu(111)", "r²SCAN+rVV10": -0.2, "rev-vdW-DF2": -0.01, "optB88-vdW": 0.15}, {"member": "bare Mo(110)", "r²SCAN+rVV10": -1.11, "rev-vdW-DF2": -0.96, "optB88-vdW": -0.7}, {"member": "bare Ru(0001)", "r²SCAN+rVV10": -1.14, "rev-vdW-DF2": -0.87, "optB88-vdW": -0.57}, {"member": "bare W(110)", "r²SCAN+rVV10": -1.22, "rev-vdW-DF2": -0.97, "optB88-vdW": -0.68}], "agreement": {"margin": 0.05, "all methods": {"on_each_member's_sign": {"agree": 3, "disagree": 1}, "on_each_pair's_order": {"agree": 4, "disagree": 0, "too_close_to_tell": 2}}, "rev-vdW-DF2 against r²SCAN+rVV10": {"on_each_member's_sign": {"agree": 3, "disagree": 0, "too_close_to_tell": 1}, "on_each_pair's_order": {"agree": 4, "disagree": 0, "too_close_to_tell": 2}, "mean_difference": 0.215, "mean_absolute_difference_as_percent_of_the_mean_size": 23.4, "mean_absolute_difference_in_changes_between_members_as_percent_of_their_mean_size": 13.6}, "optB88-vdW against r²SCAN+rVV10": {"on_each_member's_sign": {"agree": 3, "disagree": 1}, "on_each_pair's_order": {"agree": 4, "disagree": 0, "too_close_to_tell": 2}, "mean_difference": 0.468, "mean_absolute_difference_as_percent_of_the_mean_size": 51.0, "mean_absolute_difference_in_changes_between_members_as_percent_of_their_mean_size": 25.6}}}]}